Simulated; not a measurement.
{"formula": "FeNi4Pt4", "space_group": "I4/mmm", "property": "orbital make-up of the electronic states", "method": {"name": "r²SCAN, with Löwdin's projections of the states", "program": "our DFT code", "known_error": "In our tests on 61 crystals, our DFT code and VASP agreed within 0.05 eV on a centre and 1 point on a share nine times in ten, but another choice of orbitals often changes a share by 10 to 60% of itself, and typically moves a centre by 0.1 eV, or by 0.3 for an early metal's d and 0.7 for a metal's p."}, "notes": ["Our DFT code projects the states on free atoms' orbitals, made orthogonal by Löwdin's method, and our own script averages over energy, so counts and shares are approximate.", "A shell's centre is the mean energy of the middle 80% of its filled states, over all its element's atoms, and its marks are the means around their 10% and 90% points. Its count includes its share of the bonds, so a formally empty shell has one too.", "Energies are from the Fermi level, and states are counted down to −12 eV. A shell may have gaps between its marks, so its centre is a mean and needn't be a level. Weight in a distant band can pull a mark far out, and the centre too.", "Densities of states are of both spins, and are converged to about 5%, except beside narrow peaks and in dips. Those at the Fermi level are averaged over about 0.1 eV, so beside a steep edge they take in its tail.", "The rest of the states lies in shells that aren't named, such as most elements' outer s, or in no orbital, as between the atoms. Most metals' empty p shells aren't projected on, so their neighbours' counts and shares take in part of that weight.", "These states are calculated without spin–orbit coupling, which would split Pt 5d.", "The remaining notes are on the crystal's structure and ground state.", "r²SCAN can give a metal moments that are too large, or that the real one lacks, and can choose the wrong order."], "values": {"filled_shells": {"Fe 3d": {"electrons_per_atom": 6.5, "centre_eV": -3.86, "lower_mark_eV": -5.8, "upper_mark_eV": -1.3}, "Ni 3d": {"electrons_per_atom": 8.7, "centre_eV": -2.12, "lower_mark_eV": -4.3, "upper_mark_eV": -0.7}, "Pt 5d": {"electrons_per_atom": 9.0, "centre_eV": -3.65, "lower_mark_eV": -6.0, "upper_mark_eV": -1.0}}, "states_at_the_fermi_level_per_eV_per_atom": 0.56, "mean_states_per_eV_per_atom_in_ranges_from_the_fermi_level": {"−1.5 to 0 eV": 1.53, "−0.3 to 0 eV": 0.7, "0 to 0.3 eV": 0.59, "0 to 1.5 eV": 0.73}, "shares_at_the_fermi_level_percent": {"Ni 3d": 55, "Pt 5d": 26, "Fe 3d": 4, "the rest": 15}, "states_at_the_fermi_level_per_eV_per_atom_of_its_element": {"Fe 3d": 0.18, "Ni 3d": 0.69, "Pt 5d": 0.32}}, "structure": {"cell": {"a": 7.868, "c": 3.775}, "sites": [["Fe", "2a", 0, 0, 0], ["Ni", "8h", 0.3389, 0.3389, 0], ["Pt", "8i", 0.3198, 0, 0]], "relaxed_in": "r²SCAN", "starting_structure": "a calculated one from the Alexandria database"}, "ground_state": {"method": "r²SCAN", "program": "our DFT code", "energy_above_hull_meV_per_atom": 0, "magnetic_order": "ferromagnetic"}, "notes_on_the_results": {"notes": ["Within 1.5 eV of the Fermi level the density of states, per eV and atom and averaged over about 0.1 eV, is highest (2.37) at −1.35 eV. It stays above half of that from −2.48 to −0.53 eV, which reaches beyond those 1.5 eV. Within 1.5 eV of the Fermi level it is lowest (0.47) at the upper end of that range."]}, "run_times": {"this_property": ["Our DFT code, r²SCAN single point with density of states (9 atoms, 10×10×10 k-mesh, 19×19×19 k-mesh for the density of states, spin-polarised): 82 s on 16 vCPUs (AMD EPYC)."]}}